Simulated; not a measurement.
{"material": "amorphous SiO₂/largely crystalline HfO₂ with an oxide layer of 75% U and 25% Te", "family": "dipole layers between amorphous silica and largely crystalline hafnia", "design": {"dopant": "Te", "codopant": "U", "share": 75}, "added_cations_1e14_per_cm2": {"Te": 1.81, "U": 5.44}, "method": "Learned potentials made this structure. NEP89 quenched the two films, and PET-MAD relaxed them, and then, with every mass set to 25 u, melted the middle of the stack at 5000 K, held it at 3200 K for 4.5 ps, cooled it to 1400 K in 9 ps and then to 100 K, and relaxed it. r²SCAN at 500 eV (PAW, Γ point, dipole correction) then relaxed it for up to 12 steps, towards 0.12 eV/Å. Atoms tagged 0 stayed where the potentials put them, and those tagged 2 moved as one body. The undoped stacks' and crystalline oxides' values were calculated beforehand in the DFT code, with the same PAW files. A threshold shift is the vacuum step of a blank, which is the same stack with a layer of HfO₂, less this stack's.", "check_against_measurements": "This method missed its check: for six elements, differences between mean shifts were 0.32 V off, where 0.25 was allowed and predicting no change gives 0.44. That supports a large change's direction, and not its size. The other quantities are unchecked. No measured shift was compared for Te. No measured shift was compared for U.", "limits": "There is no silicon channel, gate metal or fixed charge, and the layer was put at the interface by hand. The potentials have no explicit long-range electrostatics. PET-MAD's energies favour large dipoles more than r²SCAN's do, so it probably exaggerates differences between layers. The slab's free faces can set its gap. The melt's height is fixed by an assumed volume for each oxide, which the added thickness mostly repeats.", "note": "This is one small glass. Its step scatters from glass to glass by 0.6 to 1.2 V, depending on the layer, so only the mean of many is a prediction. A state's shares are as the DFT code divides it among the atoms, and another division would give other shares.", "zero_of_the_shifts": "The blank only adds HfO₂ to HfO₂, which should shift nothing, yet its vacuum step lies 0.26 ± 0.05 V from that of the stack with no layer, for an unknown cause. So the zero of these shifts is unsure by about that much, and those from the blank were mostly more negative than the measured ones.", "threshold_shift_of_all_cells_V": {"mean": -0.305, "standard_error": 0.071, "cells": 121, "mean_from_the_stack_with_no_layer": -0.029}, "r2SCAN": {"vacuum_step_hafnia_less_silica_eV": -1.708, "slab_gap_eV": 1.764, "highest_filled_state_shares": {"O": 0.72, "Si": 0.01, "Hf": 0.01, "Te": 0.14, "U": 0.12}, "lowest_empty_state_shares": {"O": 0.13, "Si": 0.0, "Hf": 0.01, "Te": 0.0, "U": 0.87}, "threshold_shift_V": 0.215, "largest_force_left_eV_per_angstrom": 0.098, "dopants": {"Te": {"effective_coordination_number": 3.57, "oxygen_bond_angstrom": 1.95, "share_of_its_oxygens_on_Si": 0.14, "share_of_its_oxygens_on_Hf": 0.57}, "U": {"effective_coordination_number": 4.27, "oxygen_bond_angstrom": 1.971, "share_of_its_oxygens_on_Si": 0.0, "share_of_its_oxygens_on_Hf": 0.69}}, "Si_O_Si_bridges": 47, "oxygens_on_one_Si": 2, "O_O_bonds": 0}, "HSE06_on_that_structure": {"vacuum_step_hafnia_less_silica_eV": -1.804, "slab_gap_eV": 2.815}, "structure_from_the_learned_potentials": {"cell_angstrom": [10.5, 10.5, 31.0], "elements": "O Si Si O O Si Si O O Si O O Si O O O O O Si O O O O O O O O O Si O O Si O O O Si Si O O O Si O O O Si O O Si O O Si Si Si O Si O O O O Si O O Si Si Si O Si Si O O O O Hf Hf O Hf Hf O O O Hf Hf O O O O O O O O O O Hf O O O Hf Hf Hf O O O O O O Hf O Hf O O O O O O O O O Hf Hf Hf O O O Hf O O O Hf O O Hf Hf Hf O O Hf O O Hf O O Hf O Hf Te O O O U U O U U O O U O O O O O O O O Te O O O O O U O O O", "tags": "100010111110100100110000101010101110111100001000010111000110101000100110121112112212122212122221121221112221121211222221211111121211212222111122111111111111111111111111111111", "positions_angstrom": [[10.255, 0.022, 10.262], [2.773, 7.508, 6.322], [5.548, 6.995, 7.126], [3.584, 1.217, 8.067], [2.616, 1.437, 10.396], [3.217, 6.475, 8.832], [0.016, 4.945, 10.802], [3.022, 2.865, 12.518], [4.449, 10.097, 10.162], [4.655, 9.785, 11.773], [8.297, 2.529, 9.424], [2.497, 7.604, 7.921], [2.494, 1.392, 12.016], [8.548, 8.969, 6.164], [0.393, 4.509, 6.9], [0.019, 9.065, 12.605], [6.854, 7.806, 7.638], [10.115, 5.268, 9.263], [3.978, 1.061, 9.605], [4.61, 8.185, 12.091], [9.142, 8.653, 8.734], [6.147, 5.694, 6.364], [2.276, 0.732, 5.934], [8.913, 0.657, 7.701], [1.465, 4.266, 11.093], [10.33, 0.14, 5.556], [0.946, 1.055, 12.382], [8.212, 4.478, 7.608], [10.275, 0.002, 11.903], [4.796, 1.503, 5.784], [9.27, 4.07, 11.374], [2.027, 4.667, 6.854], [2.736, 6.686, 10.352], [8.767, 0.333, 12.374], [5.168, 2.104, 10.011], [0.05, 9.358, 9.154], [5.37, 3.708, 9.799], [3.499, 5.533, 12.659], [6.112, 10.339, 12.233], [3.97, 7.398, 14.495], [6.69, 4.342, 7.065], [7.545, 0.778, 5.44], [4.416, 7.71, 6.17], [2.776, 3.269, 6.444], [7.374, 0.633, 11.628], [5.593, 3.934, 8.207], [2.401, 5.958, 5.886], [9.656, 5.201, 7.716], [9.346, 6.672, 7.105], [7.304, 2.245, 11.834], [8.824, 0.057, 6.169], [2.994, 4.296, 11.701], [1.446, 7.37, 11.138], [0.995, 8.415, 10.033], [1.202, 10.078, 6.262], [2.55, 5.073, 8.342], [4.798, 6.534, 8.486], [0.197, 6.397, 11.489], [4.052, 4.343, 10.457], [6.364, 1.635, 6.197], [6.702, 4.318, 10.51], [6.475, 1.238, 7.78], [7.949, 3.318, 10.816], [3.366, 1.736, 6.551], [7.773, 1.135, 8.763], [0.888, 9.844, 7.852], [3.631, 7.159, 12.951], [8.456, 7.984, 7.43], [6.737, 3.186, 5.952], [2.158, 7.74, 12.544], [7.43, 0.209, 10.039], [1.851, 8.677, 5.668], [4.58, 3.51, 21.307], [4.572, 2.101, 25.134], [6.22, 9.62, 21.909], [9.858, 5.935, 20.076], [2.535, 5.662, 20.06], [2.821, 0.953, 25.558], [6.031, 0.498, 18.363], [6.222, 3.608, 18.456], [2.819, 10.019, 24.03], [6.324, 10.017, 24.029], [5.547, 1.839, 21.002], [4.572, 3.354, 23.552], [9.901, 2.592, 14.338], [6.324, 8.644, 25.499], [9.822, 8.643, 25.51], [8.083, 8.606, 23.547], [1.544, 0.529, 17.25], [2.82, 6.205, 25.559], [0.878, 9.688, 19.765], [4.572, 0.63, 23.743], [9.819, 4.763, 24.035], [8.071, 5.882, 23.739], [6.323, 0.952, 25.557], [2.823, 9.745, 21.936], [8.046, 3.132, 18.172], [4.571, 7.352, 25.131], [1.289, 3.001, 21.459], [1.064, 8.606, 23.547], [8.074, 3.356, 23.55], [9.881, 9.825, 21.877], [6.565, 7.059, 21.549], [0.978, 1.87, 19.699], [1.071, 0.633, 23.742], [2.818, 4.765, 24.037], [4.57, 5.879, 23.744], [1.172, 8.46, 21.408], [6.388, 4.31, 21.902], [6.323, 3.394, 25.505], [2.772, 4.536, 21.896], [8.074, 0.633, 23.739], [9.628, 1.461, 17.847], [1.222, 3.053, 16.68], [1.07, 3.354, 23.555], [2.817, 8.645, 25.498], [6.321, 6.204, 25.557], [8.074, 2.1, 25.132], [6.321, 4.766, 24.034], [4.576, 4.477, 18.005], [4.573, 8.604, 23.547], [4.55, 5.53, 19.904], [3.416, 7.69, 17.968], [4.728, 7.74, 16.299], [9.441, 7.774, 15.065], [9.646, 4.706, 21.929], [3.357, 3.413, 19.545], [8.073, 7.352, 25.13], [0.874, 4.494, 20.111], [9.817, 3.392, 25.508], [8.186, 3.42, 21.414], [4.22, 0.388, 20.826], [1.068, 7.353, 25.131], [2.837, 7.127, 21.573], [9.818, 6.2, 25.559], [9.822, 10.014, 24.032], [9.821, 0.949, 25.56], [1.069, 5.88, 23.743], [4.704, 7.866, 21.567], [7.718, 6.141, 16.695], [8.276, 9.973, 19.93], [2.478, 2.218, 18.1], [2.821, 3.394, 25.51], [1.071, 2.099, 25.137], [0.695, 4.993, 16.749], [1.172, 8.425, 16.653], [3.478, 0.171, 12.517], [8.479, 4.507, 19.661], [7.996, 8.419, 21.301], [8.441, 7.704, 17.103], [1.113, 7.118, 19.839], [9.859, 0.663, 20.001], [9.836, 1.826, 15.941], [10.181, 6.111, 17.954], [6.468, 8.699, 16.494], [5.724, 0.694, 16.619], [5.033, 5.862, 16.746], [2.311, 5.08, 17.904], [9.803, 7.335, 21.619], [8.366, 7.376, 19.483], [7.578, 1.953, 16.461], [9.117, 9.31, 17.49], [9.438, 3.914, 16.841], [3.34, 0.581, 19.033], [0.469, 8.735, 14.56], [4.529, 8.991, 20.046], [5.506, 0.86, 14.877], [3.961, 9.722, 16.519], [8.177, 2.023, 19.882], [2.998, 1.937, 21.631], [2.369, 9.356, 17.915], [10.286, 10.438, 15.048], [4.118, 2.627, 17.073], [9.925, 2.075, 21.671]]}, "structure_after_r2SCAN": {"cell_angstrom": [10.5, 10.5, 31.0], "elements": "O Si Si O O Si Si O O Si O O Si O O O O O Si O O O O O O O O O Si O O Si O O O Si Si O O O Si O O O Si O O Si O O Si Si Si O Si O O O O Si O O Si Si Si O Si Si O O O O Hf Hf O Hf Hf O O O Hf Hf O O O O O O O O O O Hf O O O Hf Hf Hf O O O O O O Hf O Hf O O O O O O O O O Hf Hf Hf O O O Hf O O O Hf O O Hf Hf Hf O O Hf O O Hf O O Hf O Hf Te O O O U U O U U O O U O O O O O O O O Te O O O O O U O O O", "tags": "100010111110100100110000101010101110111100001000010111000110101000100110121112112212122212122221121221112221121211222221211111121211212222111122111111111111111111111111111111", "positions_angstrom": [[10.268, 0.024, 10.261], [2.773, 7.508, 6.322], [5.548, 6.995, 7.126], [3.584, 1.217, 8.067], [2.619, 1.421, 10.4], [3.217, 6.475, 8.832], [0.009, 4.929, 10.797], [3.011, 2.845, 12.527], [4.457, 10.088, 10.138], [4.671, 9.764, 11.74], [8.289, 2.527, 9.429], [2.497, 7.604, 7.921], [2.511, 1.364, 12.017], [8.548, 8.969, 6.164], [0.393, 4.509, 6.9], [-0.032, 9.033, 12.592], [6.854, 7.806, 7.638], [10.115, 5.268, 9.263], [3.981, 1.058, 9.6], [4.603, 8.161, 12.036], [9.142, 8.653, 8.734], [6.147, 5.694, 6.364], [2.276, 0.732, 5.934], [8.913, 0.657, 7.701], [1.456, 4.242, 11.087], [10.33, 0.14, 5.556], [0.976, 0.988, 12.402], [8.212, 4.478, 7.608], [10.273, -0.008, 11.896], [4.796, 1.503, 5.784], [9.262, 4.059, 11.374], [2.027, 4.667, 6.854], [2.733, 6.676, 10.352], [8.774, 0.341, 12.367], [5.166, 2.1, 10.013], [0.05, 9.358, 9.154], [5.362, 3.702, 9.798], [3.458, 5.527, 12.662], [6.13, 10.297, 12.215], [3.976, 7.438, 14.452], [6.69, 4.342, 7.065], [7.545, 0.778, 5.44], [4.416, 7.71, 6.17], [2.776, 3.269, 6.444], [7.376, 0.623, 11.619], [5.593, 3.934, 8.207], [2.401, 5.958, 5.886], [9.656, 5.201, 7.716], [9.346, 6.672, 7.105], [7.29, 2.233, 11.833], [8.824, 0.057, 6.169], [2.98, 4.273, 11.702], [1.44, 7.353, 11.125], [0.985, 8.402, 10.031], [1.202, 10.078, 6.262], [2.55, 5.073, 8.342], [4.798, 6.534, 8.486], [0.201, 6.376, 11.496], [4.044, 4.332, 10.466], [6.364, 1.635, 6.197], [6.691, 4.31, 10.515], [6.475, 1.238, 7.78], [7.936, 3.313, 10.819], [3.366, 1.736, 6.551], [7.773, 1.135, 8.763], [0.888, 9.844, 7.852], [3.625, 7.159, 12.916], [8.456, 7.984, 7.43], [6.737, 3.186, 5.952], [2.144, 7.749, 12.533], [7.442, 0.201, 10.034], [1.851, 8.677, 5.668], [4.573, 3.463, 21.309], [4.565, 2.045, 25.114], [6.208, 9.578, 21.872], [9.854, 5.889, 20.058], [2.539, 5.637, 20.032], [2.814, 0.896, 25.538], [6.058, 0.624, 18.239], [6.262, 3.637, 18.274], [2.812, 9.962, 24.01], [6.317, 9.961, 24.009], [5.543, 1.812, 20.957], [4.564, 3.298, 23.532], [10.099, 2.588, 14.377], [6.317, 8.588, 25.479], [9.815, 8.587, 25.49], [8.075, 8.55, 23.527], [1.568, 0.596, 17.129], [2.812, 6.149, 25.539], [0.88, 9.663, 19.754], [4.565, 0.573, 23.723], [9.812, 4.707, 24.015], [8.064, 5.826, 23.719], [6.315, 0.896, 25.537], [2.83, 9.7, 21.91], [8.08, 3.099, 18.14], [4.564, 7.295, 25.111], [1.273, 2.989, 21.437], [1.056, 8.549, 23.527], [8.067, 3.3, 23.53], [9.856, 9.785, 21.836], [6.558, 7.044, 21.505], [0.997, 1.83, 19.705], [1.063, 0.576, 23.722], [2.811, 4.709, 24.017], [4.563, 5.823, 23.724], [1.177, 8.417, 21.384], [6.384, 4.273, 21.875], [6.316, 3.337, 25.485], [2.758, 4.502, 21.87], [8.066, 0.576, 23.719], [9.648, 1.458, 17.893], [1.222, 3.103, 16.699], [1.063, 3.298, 23.535], [2.81, 8.588, 25.479], [6.314, 6.148, 25.538], [8.066, 2.043, 25.112], [6.314, 4.71, 24.014], [4.602, 4.538, 17.951], [4.565, 8.548, 23.527], [4.548, 5.593, 19.844], [3.454, 7.731, 17.858], [4.772, 7.78, 16.232], [9.532, 7.704, 15.054], [9.671, 4.636, 21.901], [3.397, 3.446, 19.521], [8.066, 7.295, 25.11], [0.878, 4.444, 20.048], [9.81, 3.335, 25.488], [8.172, 3.38, 21.391], [4.204, 0.369, 20.793], [1.061, 7.296, 25.111], [2.829, 7.095, 21.562], [9.811, 6.144, 25.539], [9.814, 9.957, 24.012], [9.814, 0.892, 25.54], [1.062, 5.824, 23.723], [4.68, 7.845, 21.518], [7.714, 6.18, 16.646], [8.244, 9.948, 19.916], [2.485, 2.262, 18.094], [2.814, 3.338, 25.49], [1.063, 2.042, 25.117], [0.691, 5.02, 16.732], [1.215, 8.47, 16.664], [3.507, 0.15, 12.506], [8.473, 4.463, 19.644], [7.992, 8.394, 21.272], [8.45, 7.726, 17.072], [1.098, 7.07, 19.845], [9.857, 0.632, 19.983], [9.941, 1.786, 15.956], [10.184, 6.113, 17.942], [6.518, 8.738, 16.445], [5.739, 0.817, 16.501], [5.034, 5.9, 16.668], [2.322, 5.118, 17.867], [9.778, 7.284, 21.612], [8.355, 7.341, 19.483], [7.718, 1.945, 16.35], [9.181, 9.297, 17.507], [9.468, 3.919, 16.85], [3.341, 0.597, 18.984], [0.469, 8.748, 14.499], [4.496, 8.98, 20.001], [5.513, 0.991, 14.768], [4.002, 9.783, 16.466], [8.163, 1.986, 19.872], [2.99, 1.911, 21.593], [2.41, 9.408, 17.848], [10.209, 10.397, 15.008], [4.097, 2.669, 17.034], [9.917, 2.006, 21.642]]}, "run_times": ["melt and quench of 2 cells with the learned potential PET-MAD, 64 runs (174 atoms): 2,227 to 6,177 s each on 4 vCPUs (AMD EPYC, Intel Xeon).", "r²SCAN relaxation, 127 runs (174 atoms): 573 to 6,241 s each on 16 vCPUs (AMD EPYC, Intel Xeon).", "HSE06 single point, 4 runs (174 atoms): 844 to 1,177 s each on 16 vCPUs (AMD EPYC)."]}